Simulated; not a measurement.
{"formula": "Ti5VC6", "space_group": "C2/m", "property": "pair of antisites", "of": {"defect": "Ti and V on each other's sites", "charge": 0}, "method": {"name": "r²SCAN supercell, relaxed in a fixed cell", "program": "dft", "known_error": "It wasn't checked against measurement; in our tests larger cells changed it by up to 0.52 eV, and may change it by more where the two atoms aren't neighbours or leave their sites."}, "notes": ["Two nearby atoms of unlike elements, from among Ti and V, were exchanged in a supercell of 96 atoms that repeats every 10.5 Å, and all atoms were relaxed in the fixed cell.", "An element's sites are numbered in the order in which the structure lists them."], "values": {"energy_to_exchange_two_nearby_atoms_eV": 0.03}, "structure": {"cell": {"a": 5.259, "b": 9.108, "c": 5.26, "beta": 109.47}, "sites": [["Ti", "2a", 0, 0, 0], ["Ti", "4g", 0, 0.333, 0], ["Ti", "4h", 0, 0.1665, 0.5], ["V", "2d", 0, 0.5, 0.5], ["C", "4i", 0.2537, 0, 0.7474], ["C", "8j", 0.2466, 0.3356, 0.7465]], "relaxed_in": "r²SCAN", "starting_structure": "a calculated one from the Alexandria database"}, "ground_state": {"method": "r²SCAN", "program": "dft", "energy_above_hull_meV_per_atom": 6, "magnetic_order": "none"}, "notes_on_the_results": {"notes": ["The cheapest pair is Ti3–V (3.04 Å), whose exchange takes 0.03 eV.", "The mean distance to the atoms that were nearest to each site goes from 2.15 to 2.11 Å with V on Ti3's site (6 C) and from 2.12 to 2.15 Å with Ti on V's site (6 C).", "A learned potential (PET-OMat) gave DFT its first guesses, and found no other low minimum by pushing the atoms around this pair, leaving aside any in which it goes back. Also relaxed: Ti2–V (3.04 Å), 0.05 eV higher; Ti1–V (3.04 Å), 0.05 eV higher."]}, "run_times": {"this_property": ["The learned potential PET-OMat, relaxations of a supercell with an antisite pair (96 atoms, 3 defect positions): 22 s on 16 vCPUs (AMD EPYC).", "r²SCAN relaxation in a fixed cell, 4 runs (96 atoms, 3×3×3 k-mesh): from 59 s to 1.8 min (both of those: 3 steps) on 16 vCPUs (AMD EPYC), summing to 6.0 min.", "r²SCAN single point, 10 runs: from 16 s (12 atoms, 1,440 k-points) to 6.7 min (96 atoms, 180 k-points) on 16 vCPUs (AMD EPYC), summing to 31 min.", "r²SCAN single point (12 atoms, 216 k-points): 9 s on 4 vCPUs (AMD EPYC).", "Together these used 10 vCPU-hours.", "Its runs, timed or not, include those on the perfect crystal."]}}